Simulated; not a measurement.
{"subject": "A step of wet etching: the Si–Si bond of Si(OSiH₃)₂(SiH₃)–SiH₃, attacked in water by HF₂⁻, with 3 further water molecules", "context": "The cluster is a free molecule that stands for one site of silicon under its native oxide, with no lattice to hold it. The etchant is met in buffered and dilute HF. Clusters and etchants are crossed systematically, so this needn't be a workable etch, and one step's rate isn't a film's etch rate.", "cluster_smiles": "[SiH3]O[Si:1]([SiH3])(O[SiH3])[SiH3:2]", "etchant_smiles": "[F-:3].F", "numbered_atoms": "1 is the centre, 2 leaves it, and 3 or an atom like it attacks. Protons on N, O, S and halogens are free to move, so the names are of the starting forms.", "total_charge": -1, "method": {"search": "A learned potential (OrbMol-v2), with a correction for the solvent that we fitted to DFT, searched at random for the complexes, intermediates and saddles, with protons passing directly or by way of the other molecules. It kept only paths on which the named etchant breaks the named bond, though a water may bind the centre too, and which leave the cluster's other bonds whole. So an attack by another of the molecules, on another bond or on a capping group may be faster. Most of that search ran on a quicker network that we taught to copy the potential, which then refined the lowest. All structures are closed shells, so no path by way of radicals, or of the solid's own electrons and holes, was searched.", "structures_and_vibrations": "B3LYP-D4 in PySCF, in a C-PCM continuum of water with SMD's radii (but at least 2 Å for metals), then converged the lowest candidates, followed each saddle downhill to both its ends by relaxations in short steps, and gave the vibrations, by differences of its forces. Its basis is def2-SVP on H to F, and def2-TZVP on heavier atoms without the main groups' f functions, with diffuse functions on N, chalcogens and halogens. Every structure, vibration and energy here is from DFT or beyond. ", "energies": "Final energies are single points by PySCF, in the def2-TZVPD basis with density fitting, in SMD's continuum of water at 25 °C, with SMD18's radii for Br and I and at least 2 Å for each metal. Elements past Kr have def2's scalar-relativistic core potentials, and there is no other relativity, no spin–orbit coupling and no counterpoise correction. The second continuum is C-PCM, with 1.2 times the van der Waals radii (1.32 Å for H, and at least 2.4 Å for metals) and no surface tensions. The values in a vacuum are on the same structures. There most ions with two or more negative charges don't bind their last electrons, which only the basis holds in. CCSD(T) is a composite estimate of its basis limit in a vacuum, with ωB97M-V's solvation energy added: Hartree–Fock in quadruple zeta, MP2's correlation extrapolated from triple and quadruple zeta (both by PySCF), and Psi4's DLPNO-CCSD(T) less its local MP2 in triple zeta, with its normal cut-offs, but for a tight one on pairs and looser ones on triples. The bases are jun-cc-pV(n+d)Z for H, B to F and Al to Cl, cc-pwCVnZ for the d block, and aug-cc-pwCVnZ less its highest diffuse shell for the heavier p block, with core potentials from Cu on. The d block's outer cores and the heavier p block's d shells are correlated, and other cores are frozen. On 14 small reactions of ours, the local approximation was 0.014 eV (0.6% of their mean size) from canonical CCSD(T) on average, and at most 0.04 eV (3%), and bound every complex a little too weakly.", "charges_and_bond_orders": "Charges, Wiberg's bond orders (both in intrinsic atomic orbitals) and frontier levels are ωB97M-V's in SMD. Atoms are numbered by their lines in that point's own structure, and angles are in degrees.", "free_energies": "A free energy adds to each method's energy the zero-point and thermal terms of a rigid rotor and harmonic oscillator, with Grimme's free-rotor entropy for soft modes, at 1 mol/L. Each state is the lowest arrangement that was found for it, with no symmetry number or entropy of conformers, so values are for one bond. Changes of conformer and of hydrogen bonds, the moves of protons away from an intermediate's centre or within the reactants' and products' complexes, and a metal's uptake of water are all taken to be fast.", "barriers_and_rates": "The barrier is the largest rise in free energy along the path, from the separate reactants, their complex, or any intermediate that is reached before that rise's top. B3LYP-D4, with estimated thermal terms, judges which minima off the path are so reached. But where such a minimum seemed deep enough to raise the barrier, and its way in lay within about 30 kJ/mol of that top, ωB97M-V at 25 °C settles it for all methods. Every method's barrier is along the path that is lowest by ωB97M-V, which needn't be its own lowest. Rates are Eyring's, with no tunnelling or recrossing. The continuum is that of pure water at 25 °C at every temperature, which is a rough stand-in for a hot or concentrated bath, and its own entropy is counted in the energy. Bringing molecules together costs a gas's entropy here, so a barrier from the separate reactants probably grows too fast with temperature, by roughly 15 kJ/mol in 100 K, and these rates give no reliable activation energy."}, "known_errors": "These calculations missed their check against measurements, in every method. On 31 measured rates of molecules in water, ωB97M-V's barriers are 13 kJ/mol (17%) off on average, which is over a hundredfold in rate. It orders 49 of 53 clearly different pairs of molecules' rates rightly, but its differences are about as far off as the measured ones are large. Against 19 etch rates of Si, Ge and their compounds, each taken as one site's barrier, it's 27 kJ/mol (30%) off, and orders only 16 of 21 clear pairs rightly, so it doesn't predict selectivities. Its 22 activation energies are 30 kJ/mol (51%) too low on average. No molecule tested an oxidation, fluoride's attack on Si, or any bond of Si or Ge but Si–O, and nothing tested HfO₂, ZrO₂, a low-k film or any III–V compound but AlN. For Si–Si and Si–H bonds, ωB97M-V's barriers are 4 kJ/mol (5%) off on average against five etch rates of silicon, in baths with no oxidant. In our own tests, three new searches in place of the one, with an earlier and less thorough way of following them up, moved 102 barriers by 4 kJ/mol (6%) on average, 13 of them by over 10, and by at most 26. Converging and vibrating the structures again in a triple-zeta basis on every atom moved 21 smaller cases' barriers by 1.2 kJ/mol (1.4%) on average, and by at most 4. The forces leave out the grid's response. Adding it, on a finer grid, moved 34 structures' free energies by 0.3 kJ/mol on average (0.4% of a typical barrier), and by at most 3.", "separate_reactants": {"about": "The zero of every level is the cluster alone at 1 mol/L, and the etchant together with its waters at 1 mol/L, each in the continuum. The etchant's waters are arranged as in a further search, for forms with fewer hydrogen bonds, whose softer vibrations lower the free energy. ", "cluster": {"centre": "Si3", "centre's_charge": 1.06, "centre's_neighbours": [{"atoms": "Si3–Si5", "group": "SiH₃, which leaves", "length_ang": 2.352, "bond_order": 0.93, "charge": 0.34}, {"atoms": "Si3–O2", "group": "O(Si)", "length_ang": 1.648, "bond_order": 0.73, "charge": -1.01, "hydrogen_bonds_accepted": 0, "angle_from_the_leaving_atom": 110}, {"atoms": "Si3–Si4", "group": "SiH₃", "length_ang": 2.352, "bond_order": 0.93, "charge": 0.34, "angle_from_the_leaving_atom": 115}, {"atoms": "Si3–O6", "group": "O(Si)", "length_ang": 1.649, "bond_order": 0.73, "charge": -1.01, "hydrogen_bonds_accepted": 0, "angle_from_the_leaving_atom": 107}], "highest_filled_eV": -9.104, "lowest_empty_eV": 0.824}, "etchant_with_its_waters": {"molecules": "HF₂⁻ + 3 H₂O", "highest_filled_eV": -11.33, "imaginary_modes_counted_as_real_per_cm": ["52i"]}}, "mechanism": "associative: the centre takes a new group, and the bond breaks afterwards", "lowest_path_found": [{"point": "the reactants' complex", "molecules": "Si₅H₁₂O₂ + HF₂⁻ + 3 H₂O", "free_energy_at_25_C_kJ_per_mol": {"ωB97M-V": 42.6, "PBE0-D3(BJ)": 39.7, "r²SCAN-D4": 37.3, "LC-ωPBE-D3(BJ)": 43.6, "ωB97M-V in C-PCM": 43.1}, "energy_without_thermal_terms_by_ωB97M-V_kJ_per_mol": -28.0, "centre": "Si3", "centre's_charge": 1.05, "centre's_neighbours": [{"atoms": "Si3–Si7", "group": "SiH₃, which leaves", "length_ang": 2.357, "bond_order": 0.92, "charge": 0.33}, {"atoms": "Si3–O2", "group": "O(Si)", "length_ang": 1.642, "bond_order": 0.74, "charge": -1.0, "hydrogen_bonds_accepted": 0, "angle_from_the_leaving_atom": 108}, {"atoms": "Si3–Si4", "group": "SiH₃", "length_ang": 2.349, "bond_order": 0.94, "charge": 0.35, "angle_from_the_leaving_atom": 114}, {"atoms": "Si3–O5", "group": "O(Si)", "length_ang": 1.662, "bond_order": 0.71, "charge": -0.99, "hydrogen_bonds_accepted": 1, "angle_from_the_leaving_atom": 110}]}, {"point": "saddle 1", "what": "Between the two ends of its descents, Si3–F8 forms.", "unstable_mode_per_cm": "42i", "that_mode_mostly_changes": ["Si3–F8"], "free_energy_at_25_C_kJ_per_mol": {"ωB97M-V": 48.8, "PBE0-D3(BJ)": 53.7, "r²SCAN-D4": 44.4, "LC-ωPBE-D3(BJ)": 56.0, "ωB97M-V in C-PCM": 44.2}, "energy_without_thermal_terms_by_ωB97M-V_kJ_per_mol": -27.0, "centre": "Si3", "centre's_charge": 1.08, "centre's_neighbours": [{"atoms": "Si3–Si7", "group": "SiH₃, which leaves", "length_ang": 2.344, "bond_order": 0.92, "charge": 0.33}, {"atoms": "Si3–O2", "group": "O(Si)", "length_ang": 1.706, "bond_order": 0.61, "charge": -1.03, "hydrogen_bonds_accepted": 0, "angle_from_the_leaving_atom": 103}, {"atoms": "Si3–Si4", "group": "SiH₃", "length_ang": 2.338, "bond_order": 0.93, "charge": 0.35, "angle_from_the_leaving_atom": 120}, {"atoms": "Si3–O5", "group": "O(Si)", "length_ang": 1.666, "bond_order": 0.7, "charge": -1.0, "hydrogen_bonds_accepted": 0, "angle_from_the_leaving_atom": 114}, {"atoms": "Si3–F8", "group": "F", "length_ang": 2.233, "bond_order": 0.18, "charge": -0.65, "hydrogen_bonds_accepted": 2, "angle_from_the_leaving_atom": 77}], "other_imaginary_modes_counted_as_real_per_cm": ["9i"]}, {"point": "intermediate 1", "what": "an adduct", "molecules": "Si₅H₁₂O₂F⁻ + HF + 3 H₂O", "free_energy_at_25_C_kJ_per_mol": {"ωB97M-V": 43.5, "PBE0-D3(BJ)": 52.4, "r²SCAN-D4": 42.5, "LC-ωPBE-D3(BJ)": 52.6, "ωB97M-V in C-PCM": 37.2}, "energy_without_thermal_terms_by_ωB97M-V_kJ_per_mol": -41.7, "centre": "Si3", "centre's_charge": 1.11, "centre's_neighbours": [{"atoms": "Si3–Si7", "group": "SiH₃, which leaves", "length_ang": 2.36, "bond_order": 0.91, "charge": 0.31}, {"atoms": "Si3–O2", "group": "O(Si)", "length_ang": 1.683, "bond_order": 0.68, "charge": -1.0, "hydrogen_bonds_accepted": 0, "angle_from_the_leaving_atom": 113}, {"atoms": "Si3–Si4", "group": "SiH₃", "length_ang": 2.361, "bond_order": 0.91, "charge": 0.3, "angle_from_the_leaving_atom": 135}, {"atoms": "Si3–O5", "group": "O(Si)", "length_ang": 1.794, "bond_order": 0.5, "charge": -1.02, "hydrogen_bonds_accepted": 1, "angle_from_the_leaving_atom": 89}, {"atoms": "Si3–F9", "group": "F", "length_ang": 1.857, "bond_order": 0.36, "charge": -0.64, "hydrogen_bonds_accepted": 1, "angle_from_the_leaving_atom": 88}], "imaginary_modes_counted_as_real_per_cm": ["22i"]}, {"point": "saddle 2", "what": "Between the two ends of its descents, Si3–Si7 breaks.", "unstable_mode_per_cm": "41i", "that_mode_mostly_changes": ["Si3–Si7"], "free_energy_at_25_C_kJ_per_mol": {"ωB97M-V": 66.4, "PBE0-D3(BJ)": 73.4, "r²SCAN-D4": 65.1, "LC-ωPBE-D3(BJ)": 88.5, "ωB97M-V in C-PCM": 65.0}, "energy_without_thermal_terms_by_ωB97M-V_kJ_per_mol": -22.1, "centre": "Si3", "centre's_charge": 1.46, "centre's_neighbours": [{"atoms": "Si3–Si7", "group": "SiH₃, which leaves", "length_ang": 3.183, "bond_order": 0.24, "charge": -0.2}, {"atoms": "Si3–O2", "group": "O(Si)", "length_ang": 1.649, "bond_order": 0.71, "charge": -1.0, "hydrogen_bonds_accepted": 1, "angle_from_the_leaving_atom": 86}, {"atoms": "Si3–Si4", "group": "SiH₃", "length_ang": 2.317, "bond_order": 0.93, "charge": 0.33, "angle_from_the_leaving_atom": 73}, {"atoms": "Si3–O5", "group": "O(Si)", "length_ang": 1.65, "bond_order": 0.71, "charge": -1.0, "hydrogen_bonds_accepted": 1, "angle_from_the_leaving_atom": 86}, {"atoms": "Si3–F8", "group": "F", "length_ang": 1.664, "bond_order": 0.54, "charge": -0.62, "hydrogen_bonds_accepted": 0, "angle_from_the_leaving_atom": 174}]}, {"point": "intermediate 2", "what": "an intermediate with the bond broken and a new group on the centre", "molecules": "Si₄H₉O₂F + SiH₃⁻ + HF + 3 H₂O", "free_energy_at_25_C_kJ_per_mol": {"ωB97M-V": 51.7, "PBE0-D3(BJ)": 60.3, "r²SCAN-D4": 50.3, "LC-ωPBE-D3(BJ)": 74.4, "ωB97M-V in C-PCM": 51.4}, "energy_without_thermal_terms_by_ωB97M-V_kJ_per_mol": -23.2, "centre": "Si3", "centre's_charge": 1.57, "centre's_neighbours": [{"atoms": "Si3–Si7", "group": "SiH₃, which leaves", "length_ang": 4.015, "bond_order": 0, "charge": -0.27}, {"atoms": "Si3–O2", "group": "O(Si)", "length_ang": 1.631, "bond_order": 0.73, "charge": -1.0, "hydrogen_bonds_accepted": 1, "angle_from_the_leaving_atom": 69}, {"atoms": "Si3–Si4", "group": "SiH₃", "length_ang": 2.342, "bond_order": 0.91, "charge": 0.32, "angle_from_the_leaving_atom": 81}, {"atoms": "Si3–O5", "group": "O(Si)", "length_ang": 1.619, "bond_order": 0.76, "charge": -1.0, "hydrogen_bonds_accepted": 0, "angle_from_the_leaving_atom": 74}, {"atoms": "Si3–F9", "group": "F", "length_ang": 1.627, "bond_order": 0.61, "charge": -0.59, "hydrogen_bonds_accepted": 0, "angle_from_the_leaving_atom": 171}]}, {"point": "saddle 3", "what": "Between the two ends of its descents, H30 moves from F8 to O12 and H31 moves from O12 to Si7.", "unstable_mode_per_cm": "293i", "that_mode_mostly_changes": ["Si7–H31", "O12–H31", "F8–H30"], "free_energy_at_25_C_kJ_per_mol": {"ωB97M-V": 62.7, "PBE0-D3(BJ)": 73.1, "r²SCAN-D4": 55.8, "LC-ωPBE-D3(BJ)": 83.8, "ωB97M-V in C-PCM": 58.7}, "energy_without_thermal_terms_by_ωB97M-V_kJ_per_mol": -11.6, "centre": "Si3", "centre's_charge": 1.57, "centre's_neighbours": [{"atoms": "Si3–Si7", "group": "SiH₃, which leaves", "length_ang": 4.093, "bond_order": 0, "charge": -0.17}, {"atoms": "Si3–O2", "group": "O(Si)", "length_ang": 1.629, "bond_order": 0.74, "charge": -1.01, "hydrogen_bonds_accepted": 0, "angle_from_the_leaving_atom": 159}, {"atoms": "Si3–Si4", "group": "SiH₃", "length_ang": 2.335, "bond_order": 0.92, "charge": 0.34, "angle_from_the_leaving_atom": 73}, {"atoms": "Si3–O5", "group": "O(Si)", "length_ang": 1.618, "bond_order": 0.75, "charge": -1.0, "hydrogen_bonds_accepted": 0, "angle_from_the_leaving_atom": 53}, {"atoms": "Si3–F9", "group": "F", "length_ang": 1.632, "bond_order": 0.6, "charge": -0.59, "hydrogen_bonds_accepted": 0, "angle_from_the_leaving_atom": 94}], "other_changing_bonds": [{"atoms": "Si7–H31", "length_ang": 2.038, "bond_order": 0.36}, {"atoms": "F8–H30", "length_ang": 1.275, "bond_order": 0.3}, {"atoms": "O12–H30", "length_ang": 1.105, "bond_order": 0.54}, {"atoms": "O12–H31", "length_ang": 1.102, "bond_order": 0.54}]}, {"point": "the products' complex", "molecules": "Si₄H₉O₂F₂⁻ + SiH₄ + 3 H₂O", "free_energy_at_25_C_kJ_per_mol": {"ωB97M-V": -115.8, "PBE0-D3(BJ)": -79.0, "r²SCAN-D4": -106.3, "LC-ωPBE-D3(BJ)": -89.8, "ωB97M-V in C-PCM": -113.6}, "energy_without_thermal_terms_by_ωB97M-V_kJ_per_mol": -194.6, "centre": "Si3", "centre's_charge": 1.57, "centre's_neighbours": [{"atoms": "Si3–Si7", "group": "SiH₄, which leaves", "length_ang": 4.748, "bond_order": 0, "charge": 0.57}, {"atoms": "Si3–O2", "group": "O(Si)", "length_ang": 1.684, "bond_order": 0.66, "charge": -0.99, "hydrogen_bonds_accepted": 1}, {"atoms": "Si3–Si4", "group": "SiH₃", "length_ang": 2.345, "bond_order": 0.88, "charge": 0.29}, {"atoms": "Si3–O5", "group": "O(Si)", "length_ang": 1.683, "bond_order": 0.66, "charge": -0.99, "hydrogen_bonds_accepted": 1}, {"atoms": "Si3–F8", "group": "F", "length_ang": 1.783, "bond_order": 0.42, "charge": -0.64, "hydrogen_bonds_accepted": 0}, {"atoms": "Si3–F9", "group": "F", "length_ang": 1.711, "bond_order": 0.49, "charge": -0.65, "hydrogen_bonds_accepted": 0}]}], "barrier": {"at_25_C_kJ_per_mol": {"ωB97M-V": 66.4, "PBE0-D3(BJ)": 73.4, "r²SCAN-D4": 65.1, "LC-ωPBE-D3(BJ)": 88.5, "ωB97M-V in C-PCM": 65.0}, "range_over_the_methods_kJ_per_mol": 23.5, "that_range_as_percent_of_ωB97M-V's_barrier": 35, "by_ωB97M-V_it_runs": "from the separate reactants to saddle 2", "its_parts_by_ωB97M-V_kJ_per_mol": {"energy_in_a_vacuum": -80.2, "the_continuum": 58.1, "zero_point_energy": 16.3, "thermal_enthalpy": -9.1, "minus_T_times_entropy": 81.2}, "the_same_rise_by_the_structures'_B3LYP-D4_kJ_per_mol": 97.6}, "rates": [{"celsius": 25, "barrier_by_ωB97M-V_kJ_per_mol": 66.4, "log10_of_the_rate_per_second_with_1_mol_per_L_of_etchant": {"ωB97M-V": 1.2, "PBE0-D3(BJ)": -0.1, "r²SCAN-D4": 1.4, "LC-ωPBE-D3(BJ)": -2.7, "ωB97M-V in C-PCM": 1.4}, "log10_of_the_dilute_rate_constant_from_the_separate_reactants_by_ωB97M-V_L_per_mol_s": 1.2}, {"celsius": 80, "barrier_by_ωB97M-V_kJ_per_mol": 79.7, "log10_of_the_rate_per_second_with_1_mol_per_L_of_etchant": {"ωB97M-V": 1.1, "PBE0-D3(BJ)": 0.0, "r²SCAN-D4": 1.3, "LC-ωPBE-D3(BJ)": -2.2, "ωB97M-V in C-PCM": 1.3}}], "net_reaction": {"about": "That bond's reaction with the neutral reagent, between separate molecules in the continuum with no explicit water, each at 1 mol/L but for water, which is pure. Against eight measured equilibria, ωB97M-V's net reactions are 28 kJ/mol (109%) too favourable for the four in which HF replaces a borate's OH, and 6 (47%) off on average for the rest. Against the NBS tables (Wagman et al., J. Phys. Chem. Ref. Data 11, Suppl. 2, 1982), ωB97M-V in SMD hydrates a lone HF 14 kJ/mol (43%) too weakly, and a water 4 kJ/mol (16%) too strongly, which by itself makes the side with HF too high.", "smiles": "F + [SiH3]O[Si]([SiH3])([SiH3])O[SiH3] >> F[Si]([SiH3])(O[SiH3])O[SiH3] + [SiH4]", "free_energy_at_25_C_kJ_per_mol": {"ωB97M-V": -164.1, "PBE0-D3(BJ)": -139.7, "r²SCAN-D4": -159.4, "LC-ωPBE-D3(BJ)": -147.2, "CCSD(T)": -158.7, "ωB97M-V in C-PCM": -165.4}, "energy_without_thermal_terms_by_ωB97M-V_kJ_per_mol": -157.4}, "other_saddles_or_held_points": {"about": "These are the structures' own B3LYP-D4 energies, with no thermal terms, above the reactants' complex. None is on the paths above.", "list": [{"between": ["the products' complex", "an intermediate with the bond broken and a new group on the centre"], "is_a_saddle": true, "energy_kJ_per_mol": 43.8, "changing_bonds_ang": ["Si–H 2.11", "O–H 1.20", "O–H 1.07", "O–H 1.22"]}, {"between": ["intermediate 2", "an intermediate with the bond broken and a new group on the centre"], "is_a_saddle": true, "energy_kJ_per_mol": 60.3, "changing_bonds_ang": ["Si–F 2.25", "F–H 1.27", "O–H 1.10"]}]}, "starts_in_the_search": 8609, "doubts": ["Some of these results are doubtful; see the notes after them."], "series": ["Si–SiH₃, with SiH₃ or OSiH₃ on the centre, in which what changes is the number of OSiH₃ groups on the centre", "Si(OSiH₃)₂(SiH₃)–SiH₃ with each etchant"], "structures_ang": {"the separate cluster": ["Si -1.706 1.631 1.574", "O -1.235 0.445 0.529", "Si -0.069 -0.113 -0.492", "Si -0.745 -2.263 -1.166", "Si 0.263 1.429 -2.237", "O 1.358 -0.213 0.325", "Si 2.158 -0.848 1.620", "H -3.151 1.456 1.841", "H -0.941 1.516 2.838", "H -1.461 2.963 0.967", "H 0.276 -2.874 -2.057", "H -2.034 -2.189 -1.905", "H -0.927 -3.140 0.023", "H 0.695 2.743 -1.688", "H -0.995 1.623 -3.004", "H 1.313 0.931 -3.165", "H 1.735 -0.152 2.859", "H 1.857 -2.296 1.738", "H 3.609 -0.651 1.402"], "the reactants' complex": ["Si -2.052 0.011 0.782", "O -1.313 0.243 -0.673", "Si -0.311 -0.378 -1.816", "Si 0.836 1.396 -2.845", "O 0.814 -1.326 -1.042", "Si 1.307 -2.899 -0.866", "Si -1.591 -1.695 -3.294", "F 0.237 0.746 4.632", "F 1.665 -0.518 3.378", "O 2.089 0.433 0.917", "O 0.553 2.778 0.850", "O -0.838 2.773 3.292", "H -1.050 -0.340 1.813", "H -2.746 1.265 1.148", "H -3.041 -1.090 0.663", "H -0.118 2.471 -3.225", "H 1.869 1.958 -1.939", "H 1.502 0.898 -4.079", "H 2.653 -3.051 -1.462", "H 1.353 -3.212 0.580", "H 0.342 -3.788 -1.556", "H -0.715 -2.416 -4.255", "H -2.506 -0.808 -4.059", "H -2.405 -2.689 -2.545", "H 0.953 0.108 4.003", "H 1.696 -0.197 0.288", "H 1.921 0.047 1.810", "H 0.056 2.770 1.697", "H 1.083 1.950 0.863", "H -0.474 2.009 3.804", "H -1.768 2.549 3.138"], "saddle 1": ["Si -1.342 1.290 3.896", "O -0.651 0.233 2.860", "Si -0.507 -0.145 1.203", "Si -2.617 -0.996 0.663", "O 0.695 -1.293 1.320", "Si 1.681 -1.796 2.537", "Si 0.211 1.881 0.270", "F -0.378 -0.627 -0.974", "F 1.822 -0.759 -6.059", "O 1.507 0.398 -3.957", "O -1.100 0.547 -3.181", "O 2.044 -1.143 -1.781", "H -2.239 2.231 3.173", "H -2.140 0.554 4.908", "H -0.296 2.078 4.597", "H -3.280 -0.166 -0.379", "H -2.533 -2.392 0.154", "H -3.541 -1.019 1.838", "H 2.444 -0.662 3.115", "H 2.633 -2.770 1.952", "H 0.914 -2.462 3.619", "H -0.786 2.418 -0.696", "H 1.504 1.724 -0.450", "H 0.413 2.939 1.306", "H 1.681 -0.283 -5.170", "H 0.542 0.533 -3.763", "H 1.821 -0.155 -3.193", "H -1.397 1.443 -2.961", "H -0.901 0.120 -2.303", "H 1.139 -0.978 -1.397", "H 2.659 -0.743 -1.148"], "intermediate 1": ["Si 0.493 -3.484 1.562", "O 0.928 -2.030 0.936", "Si 0.093 -0.679 0.381", "Si -0.441 -0.869 -1.911", "O 1.588 0.255 0.044", "Si 3.166 -0.183 0.040", "Si -0.420 0.847 2.106", "F 1.230 2.485 -3.583", "F -1.528 -1.519 0.722", "O -3.402 0.286 -0.061", "O -1.963 2.570 -0.751", "O 0.730 2.523 -1.211", "H -0.289 -3.335 2.815", "H -0.291 -4.291 0.594", "H 1.748 -4.213 1.873", "H 0.771 -0.769 -2.774", "H -1.396 0.163 -2.404", "H -1.070 -2.191 -2.201", "H 3.652 -0.543 1.398", "H 3.429 -1.332 -0.867", "H 3.957 0.980 -0.442", "H -0.061 2.258 1.795", "H 0.434 0.459 3.272", "H -1.825 0.853 2.604", "H -2.812 -0.422 0.283", "H -3.984 0.507 0.682", "H -2.451 1.747 -0.503", "H -2.149 3.193 -0.032", "H -0.247 2.519 -1.033", "H 1.008 2.481 -2.594", "H 1.102 1.733 -0.742"], "saddle 2": ["Si 0.608 1.370 2.171", "O -0.264 0.107 1.548", "Si -1.427 -0.221 0.426", "Si -3.527 0.746 0.574", "O -0.792 -0.617 -1.045", "Si -0.142 0.130 -2.376", "Si -1.099 2.813 -0.481", "F -1.757 -1.775 0.917", "F 2.912 -2.176 -1.896", "O 1.455 -2.255 1.637", "O 3.155 -0.854 0.117", "O 0.525 -3.230 -0.808", "H -0.281 2.328 2.865", "H 1.531 0.757 3.157", "H 1.397 2.060 1.128", "H -3.995 1.104 -0.788", "H -3.476 1.966 1.419", "H -4.551 -0.169 1.169", "H 0.127 -0.969 -3.335", "H 1.128 0.806 -2.040", "H -1.093 1.080 -2.993", "H -2.213 3.362 -1.356", "H 0.088 3.366 -1.252", "H -1.153 3.847 0.632", "H 0.783 -1.570 1.817", "H 4.057 -0.867 0.474", "H 1.098 -2.732 0.850", "H 2.586 -1.343 0.781", "H 3.056 -1.606 -1.063", "H -0.062 -2.460 -0.937", "H 1.329 -2.998 -1.313"], "intermediate 2": ["Si -2.405 1.121 -1.494", "O -1.825 0.584 -0.032", "Si -1.664 -0.688 0.977", "Si -2.491 -2.717 0.150", "O -0.144 -0.743 1.534", "Si 1.341 -1.467 1.566", "Si 0.671 -1.078 -2.265", "F 3.642 1.658 0.002", "F -2.549 -0.275 2.278", "O 2.242 2.181 2.302", "O 0.067 2.727 0.690", "O 1.699 1.917 -1.332", "H -1.504 2.184 -1.981", "H -3.763 1.672 -1.275", "H -2.471 -0.002 -2.453", "H -1.453 -3.769 0.268", "H -3.674 -3.117 0.958", "H -2.908 -2.562 -1.263", "H 1.960 -1.135 2.871", "H 1.180 -2.934 1.446", "H 2.181 -0.953 0.466", "H -0.141 -1.545 -3.472", "H -0.171 -1.793 -1.206", "H 1.762 -2.145 -2.355", "H 2.289 1.461 2.948", "H 2.843 1.917 1.571", "H -0.596 2.016 0.685", "H 0.727 2.476 1.379", "H 1.026 2.239 -0.672", "H 2.776 1.751 -0.629", "H 1.354 1.016 -1.663"], "saddle 3": ["Si -2.430 -0.253 2.652", "O -2.368 -0.837 1.111", "Si -1.676 -0.776 -0.362", "Si -2.147 1.221 -1.476", "O -0.129 -1.242 -0.289", "Si 1.017 -2.358 0.107", "Si 1.214 -0.270 -3.216", "F 3.498 0.931 0.638", "F -2.445 -1.965 -1.174", "O -0.221 1.471 0.981", "O 1.770 0.506 2.556", "O 1.789 1.688 -0.831", "H -2.831 1.173 2.651", "H -1.121 -0.416 3.322", "H -3.453 -1.048 3.371", "H -2.959 0.929 -2.687", "H -2.972 2.056 -0.564", "H -0.944 1.979 -1.877", "H 0.879 -2.707 1.543", "H 0.834 -3.578 -0.712", "H 2.352 -1.777 -0.136", "H 1.637 -0.071 -4.667", "H -0.276 -0.478 -3.447", "H 1.620 -1.728 -3.065", "H 0.418 1.092 1.639", "H -0.519 2.310 1.363", "H 2.493 0.593 1.876", "H 1.762 -0.425 2.819", "H 0.970 1.654 -0.263", "H 2.606 1.322 -0.184", "H 1.632 1.005 -1.681"], "the products' complex": ["Si -1.021 1.674 1.959", "O 0.249 1.047 1.102", "Si 0.976 -0.471 1.155", "Si 2.670 -0.989 2.691", "O 0.291 -1.624 0.137", "Si -0.939 -2.703 0.387", "Si -2.523 0.867 -1.762", "F -0.163 -0.955 2.439", "F 2.083 -0.014 -0.067", "O 0.875 1.220 -3.319", "O 1.095 2.730 -0.957", "O 1.096 -1.474 -2.537", "H -1.173 3.074 1.493", "H -2.281 0.945 1.682", "H -0.751 1.686 3.415", "H 2.565 -2.413 3.123", "H 4.062 -0.788 2.197", "H 2.524 -0.163 3.924", "H -1.108 -3.424 -0.899", "H -0.592 -3.684 1.442", "H -2.216 -2.033 0.723", "H -2.734 1.075 -3.216", "H -1.907 2.080 -1.174", "H -1.640 -0.299 -1.549", "H 0.853 -1.499 -1.584", "H 0.941 0.281 -3.037", "H 0.944 1.739 -2.487", "H 0.391 3.396 -0.958", "H -3.833 0.619 -1.111", "H 0.419 -2.010 -2.977", "H 0.847 2.110 -0.234"]}, "notes_on_the_results": {"doubts": ["The structures' own method gives a barrier 31 kJ/mol higher, so ωB97M-V's own saddle may lie elsewhere."]}, "run_times": ["search by a learned potential (OrbMol-v2) plus a model of solvation (31 atoms): 694 s on 32 vCPUs (AMD EPYC).", "convergence of saddles, with the descents to their ends, by B3LYP-D4 in C-PCM water, in PySCF, 5 runs (31 atoms): 337 to 829 s each on 16 vCPUs (AMD EPYC).", "relaxation of the lowest candidates by B3LYP-D4 in C-PCM water, in PySCF, 4 runs (31 atoms): 426 to 724 s each on 16 vCPUs (AMD EPYC).", "vibrations by B3LYP-D4 in C-PCM water, in PySCF, 7 runs (31 atoms): 623 to 1,121 s each on 32 vCPUs (AMD EPYC, Intel Xeon).", "search by a learned potential (OrbMol-v2) plus a model of solvation, 3 runs (12 to 19 atoms): 107 to 333 s each on 16 vCPUs (AMD EPYC).", "relaxation of the lowest candidates by B3LYP-D4 in C-PCM water, in PySCF, 2 runs (16 to 19 atoms): 238 to 257 s each on 8 vCPUs (AMD EPYC, Intel Xeon).", "vibrations by B3LYP-D4 in C-PCM water, in PySCF, 2 runs (16 to 19 atoms): 166 to 291 s each on 16 vCPUs (AMD EPYC).", "relaxation of the lowest candidates by B3LYP-D4 in C-PCM water, in PySCF, 3 runs (2 to 12 atoms): 12 to 105 s each on 4 vCPUs (AMD EPYC).", "vibrations by B3LYP-D4 in C-PCM water, in PySCF, 3 runs (2 to 12 atoms): 7 to 189 s each on 4 vCPUs (AMD EPYC).", "search by a learned potential (OrbMol-v2) plus a model of solvation, 2 runs (2 to 5 atoms): 11 to 16 s each on 4 vCPUs (AMD EPYC).", "def2-TZVPD single points in PySCF, in four functionals in SMD water, and in ωB97M-V also in C-PCM and a vacuum, 7 runs (31 atoms): 605 to 920 s each on 8 vCPUs (AMD EPYC, Intel Xeon).", "def2-TZVPD single points in PySCF, in four functionals in SMD water, and in ωB97M-V also in C-PCM and a vacuum, 5 runs (2 to 19 atoms): 11 to 304 s each on 4 vCPUs (AMD EPYC, Intel Xeon)."]}